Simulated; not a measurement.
{"material": "amorphous SiO₂/largely crystalline HfO₂ with an oxide layer of Dy, at 3.6×10¹⁴ cations/cm²", "family": "thinner and thicker dipole layers between amorphous silica and largely crystalline hafnia", "design": {"dopant": "Dy", "codopant": null, "share": 50, "cations": 4}, "added_cations_1e14_per_cm2": {"Dy": 3.63}, "method": "Learned potentials made this structure. NEP89 quenched the two films, and PET-MAD relaxed them, and then, with every mass set to 25 u, melted the middle of the stack at 5000 K, held it at 3200 K for 4.5 ps, cooled it to 1400 K in 9 ps and then to 100 K, and relaxed it. r²SCAN in our DFT code at 500 eV (PAW, Γ point, dipole correction) then relaxed it for up to 12 steps, towards 0.12 eV/Å. Atoms tagged 0 stayed where the potentials put them, and those tagged 2 moved as one body. The undoped stacks' and crystalline oxides' values were calculated beforehand in our DFT code, with the same PAW files. A threshold shift is the vacuum step of a blank, which is the same stack with a layer of HfO₂, less this stack's. The learned potential is poor for open 4f shells, so it melted Y in place of Dy, and only the DFT relaxation tells the two apart. There Dy is trivalent, with its 4f electrons held in the core, so their levels are left out of the gap. The blank's layer has as many cations as this one. What HSE06 adds to the blank is taken from a blank with eight. No cell was tested for whether bonds still join the silica to the hafnia.", "check_against_measurements": "At this dose the method failed its check. With La, Al and Y, mean shifts from the blank were 0.165 V off, where predicting no shift gives 0.166, though the three came out in the measured order. From the stack with no layer, which wasn't the check's zero, they were 0.05 V off. The measured values were interpolated or scaled from other doses, and the other elements and quantities are unchecked at this one. Measured with Dy alone, in other stacks: about −0.25 V from a 1 nm cap, of which an unknown share reached the interface (Van Elshocht et al., Journal of Vacuum Science and Technology B 27, 209, 2009).", "limits": "There is no silicon channel, gate metal or fixed charge, and the layer was put at the interface by hand. The potentials have no explicit long-range electrostatics. PET-MAD's energies favour large dipoles more than r²SCAN's do, so it probably exaggerates differences between layers. The slab's free faces can set its gap. The melt's height is fixed by an assumed volume for each oxide, which the added thickness mostly repeats.", "note": "This is one small glass. Its step scatters from glass to glass by 0.6 to 1.2 V, depending on the layer, so only the mean of many is a prediction. A state's shares are as our DFT code divides it among the atoms, and another division would give other shares.", "caution": "Some of these results are doubtful; see the notes after them.", "zero_of_the_shifts": "The blank only adds HfO₂ to HfO₂, which should shift nothing, yet its vacuum step lies 0.21 ± 0.05 V from that of the stack with no layer, for an unknown cause. So the zero of these shifts is unsure by about that much, and those from the blank were mostly more negative than the measured ones. This layer's mean shift is negative from the blank and positive from the stack with no layer, so the calculation doesn't show which way it moves a threshold.", "threshold_shift_of_all_cells_V": {"mean": -0.096, "standard_error": 0.072, "cells": 127, "mean_from_the_stack_with_no_layer": 0.116}, "r2SCAN": {"vacuum_step_hafnia_less_silica_eV": -0.777, "slab_gap_eV": 3.795, "highest_filled_state_shares": {"Si": 0.02, "O": 0.94, "Hf": 0.03, "Dy": 0.02}, "lowest_empty_state_shares": {"Si": 0.0, "O": 0.49, "Hf": 0.47, "Dy": 0.03}, "threshold_shift_V": 0.278, "largest_force_left_eV_per_angstrom": 0.099, "dopants": {"Dy": {"effective_coordination_number": 5.4, "oxygen_bond_angstrom": 2.27, "share_of_its_oxygens_on_Si": 0.37, "share_of_its_oxygens_on_Hf": 0.68}}, "Si_O_Si_bridges": 43, "oxygens_on_one_Si": 11, "O_O_bonds": 0}, "structure_from_the_learned_potentials": {"cell_angstrom": [10.5, 10.5, 29.0], "elements": "Si O O Si Si Si Si O O Si Si O Si O O O O O O Si O O Si O O O O Si O Si O Si O O O O O O Si O O O Si O Si O Si Si O Si O Si Si O O Si O O O O O O O Si O Si O O O O O O O O O O Hf O O O O O O Hf Hf O Hf Hf Hf Hf O Hf O O Hf Hf Hf O O O O O O Hf Hf O O O O O O O Hf O O Hf O O O O O Hf O Hf O O O O O O O Hf O Hf O Hf Hf O O O Hf O Hf Hf O O O Dy O Dy O Dy O Dy", "tags": "1110011111001010100011011001101010001010101110000111001010011011011101011112112112111111121112112111212211211121221112212111221212211211211122111111111111", "positions_angstrom": [[8.517, 2.9, 12.215], [4.747, 5.033, 10.321], [4.204, 7.512, 10.452], [3.596, 3.694, 6.709], [5.059, 10.08, 8.529], [6.86, 7.115, 14.073], [3.692, 6.081, 10.922], [9.269, 10.226, 12.421], [9.039, 4.18, 13.171], [1.87, 9.077, 12.878], [6.963, 6.134, 8.297], [6.933, 4.547, 8.587], [9.901, 9.532, 11.132], [4.485, 0.013, 5.319], [7.483, 7.193, 12.548], [4.47, 0.942, 7.833], [2.78, 2.418, 13.377], [0.477, 1.61, 7.976], [4.698, 9.013, 7.381], [1.615, 8.083, 7.168], [3.783, 5.988, 12.539], [10.27, 5.769, 9.462], [4.222, 6.594, 6.662], [0.698, 4.358, 11.733], [7.952, 3.528, 10.863], [10.227, 4.294, 7.318], [6.672, 10.283, 8.696], [4.439, 8.95, 11.085], [4.952, 3.639, 12.987], [5.058, 1.201, 6.316], [6.111, 5.616, 13.948], [3.952, 9.093, 5.918], [10.096, 10.486, 9.831], [4.401, 7.62, 5.382], [2.312, 8.982, 5.959], [0.42, 6.954, 7.096], [3.424, 9.254, 12.292], [8.428, 6.353, 7.594], [4.423, 3.534, 9.78], [5.656, 6.439, 7.405], [0.841, 8.887, 11.616], [4.059, 3.789, 8.257], [4.001, 2.446, 12.326], [3.402, 2.92, 10.868], [7.193, 3.235, 9.469], [4.502, 2.638, 5.865], [7.608, 0.792, 7.797], [0.862, 3.185, 7.793], [8.03, 2.126, 8.668], [7.322, 7.856, 11.061], [1.398, 10.415, 13.713], [0.949, 4.936, 10.262], [9.959, 5.845, 7.835], [2.048, 3.235, 6.693], [8.756, 8.46, 10.662], [10.395, 0.1, 8.23], [6.906, 6.971, 9.746], [1.39, 3.783, 9.22], [3.802, 5.15, 6.061], [4.234, 9.97, 9.878], [4.92, 1.186, 12.1], [8.996, 0.065, 7.368], [7.661, 1.985, 13.242], [4.606, 5.079, 13.602], [0.916, 9.347, 7.969], [0.212, 3.664, 13.168], [5.754, 2.626, 9.829], [6.074, 8.978, 11.461], [6.688, 1.162, 6.481], [2.194, 5.957, 10.404], [2.917, 7.122, 7.577], [7.922, 6.643, 15.236], [1.019, 8.454, 18.997], [4.071, 2.618, 19.424], [9.283, 8.569, 17.324], [6.792, 0.219, 23.681], [7.971, 2.576, 17.599], [2.465, 10.228, 16.698], [8.722, 5.996, 22.041], [1.535, 3.517, 19.101], [7.737, 0.602, 18.256], [9.986, 3.955, 21.3], [1.397, 7.518, 16.503], [8.19, 10.052, 16.503], [1.978, 6.131, 14.988], [9.682, 2.69, 18.65], [3.078, 1.247, 18.043], [5.195, 6.883, 19.059], [0.268, 2.28, 20.289], [5.32, 5.796, 22.551], [9.096, 7.492, 19.894], [5.612, 2.359, 20.843], [6.366, 8.38, 19.79], [3.633, 9.387, 22.509], [6.021, 10.167, 18.881], [10.342, 5.874, 20.698], [7.659, 7.574, 21.335], [3.998, 0.025, 19.722], [5.776, 8.27, 14.376], [3.805, 5.218, 18.881], [6.705, 4.797, 23.525], [8.495, 1.678, 15.927], [0.425, 7.497, 21.805], [5.552, 9.838, 22.491], [2.145, 6.701, 18.326], [3.425, 7.477, 20.093], [7.466, 2.662, 21.591], [6.171, 6.08, 20.769], [0.374, 2.457, 14.377], [9.095, 4.378, 16.742], [2.044, 2.459, 21.426], [1.882, 5.179, 16.867], [2.797, 0.531, 21.253], [6.118, 7.866, 22.661], [3.824, 2.715, 16.832], [0.735, 9.235, 17.097], [6.531, 8.974, 17.188], [6.438, 0.251, 20.874], [4.678, 4.083, 21.528], [1.45, 2.064, 16.738], [3.566, 6.527, 23.053], [2.932, 4.035, 20.483], [7.802, 10.099, 14.588], [2.33, 1.27, 14.908], [8.601, 9.253, 21.952], [9.945, 0.787, 21.396], [0.776, 4.891, 14.176], [8.957, 2.383, 23.63], [1.95, 7.81, 13.874], [1.893, 5.622, 21.018], [4.513, 1.273, 22.077], [0.558, 3.749, 17.341], [3.877, 7.533, 17.554], [8.234, 0.912, 22.511], [6.416, 5.78, 17.948], [10.318, 9.171, 20.702], [8.359, 4.038, 22.726], [0.087, 5.754, 18.673], [1.463, 0.793, 19.451], [10.206, 10.314, 15.741], [2.516, 7.655, 21.809], [1.511, 9.586, 21.557], [9.512, 0.848, 14.028], [5.051, 3.844, 17.797], [4.868, 0.394, 17.447], [6.494, 3.487, 16.441], [4.165, 0.321, 14.705], [6.001, 0.014, 13.417], [9.994, 2.23, 12.202], [8.525, 6.547, 17.544], [6.462, 2.901, 18.987], [7.756, 4.326, 14.935], [3.766, 5.267, 14.953], [4.512, 9.153, 16.115]]}, "structure_after_r2SCAN": {"cell_angstrom": [10.5, 10.5, 29.0], "elements": "Si O O Si Si Si Si O O Si Si O Si O O O O O O Si O O Si O O O O Si O Si O Si O O O O O O Si O O O Si O Si O Si Si O Si O Si Si O O Si O O O O O O O Si O Si O O O O O O O O O O Hf O O O O O O Hf Hf O Hf Hf Hf Hf O Hf O O Hf Hf Hf O O O O O O Hf Hf O O O O O O O Hf O O Hf O O O O O Hf O Hf O O O O O O O Hf O Hf O Hf Hf O O O Hf O Hf Hf O O O Dy O Dy O Dy O Dy", "tags": "1110011111001010100011011001101010001010101110000111001010011011011101011112112112111111121112112111212211211121221112212111221212211211211122111111111111", "positions_angstrom": [[8.44, 2.833, 12.214], [4.747, 5.054, 10.299], [4.147, 7.527, 10.355], [3.596, 3.694, 6.709], [5.059, 10.08, 8.529], [6.843, 7.158, 14.031], [3.681, 6.098, 10.88], [9.296, 10.172, 12.416], [8.918, 4.119, 13.185], [1.892, 9.087, 12.879], [6.963, 6.134, 8.297], [6.933, 4.547, 8.587], [9.93, 9.5, 11.122], [4.485, 0.013, 5.319], [7.496, 7.199, 12.523], [4.47, 0.942, 7.833], [2.733, 2.482, 13.382], [0.477, 1.61, 7.976], [4.698, 9.013, 7.381], [1.615, 8.083, 7.168], [3.813, 6.074, 12.495], [10.255, 5.766, 9.461], [4.222, 6.594, 6.662], [0.584, 4.324, 11.711], [7.934, 3.502, 10.86], [10.227, 4.294, 7.318], [6.672, 10.283, 8.696], [4.426, 8.929, 11.042], [4.918, 3.69, 12.96], [5.058, 1.201, 6.316], [6.064, 5.672, 13.939], [3.952, 9.093, 5.918], [10.117, 10.477, 9.835], [4.401, 7.62, 5.382], [2.312, 8.982, 5.959], [0.42, 6.954, 7.096], [3.447, 9.225, 12.279], [8.428, 6.353, 7.594], [4.414, 3.55, 9.78], [5.656, 6.439, 7.405], [0.868, 8.851, 11.613], [4.059, 3.789, 8.257], [3.95, 2.499, 12.321], [3.365, 2.98, 10.863], [7.175, 3.229, 9.463], [4.502, 2.638, 5.865], [7.608, 0.792, 7.797], [0.862, 3.185, 7.793], [8.03, 2.126, 8.668], [7.334, 7.858, 11.036], [1.433, 10.442, 13.678], [0.914, 4.918, 10.266], [9.959, 5.845, 7.835], [2.048, 3.235, 6.693], [8.775, 8.443, 10.631], [10.395, 0.1, 8.23], [6.903, 6.964, 9.739], [1.39, 3.783, 9.22], [3.802, 5.15, 6.061], [4.227, 9.992, 9.875], [4.83, 1.221, 12.092], [8.996, 0.065, 7.368], [7.581, 1.866, 13.174], [4.57, 5.134, 13.564], [0.916, 9.347, 7.969], [0.11, 3.648, 13.164], [5.735, 2.625, 9.829], [6.064, 8.954, 11.409], [6.688, 1.162, 6.481], [2.165, 5.924, 10.444], [2.917, 7.122, 7.577], [7.89, 6.694, 15.213], [0.92, 8.252, 18.946], [3.924, 2.426, 19.274], [9.179, 8.576, 17.435], [6.647, 0.019, 23.563], [7.83, 2.475, 17.512], [2.385, 10.06, 16.6], [8.577, 5.796, 21.923], [1.393, 3.343, 18.989], [7.551, 0.51, 18.161], [9.841, 3.755, 21.182], [1.168, 7.375, 16.465], [8.102, 9.959, 16.429], [1.889, 6.102, 14.958], [9.548, 2.54, 18.544], [2.934, 1.044, 17.969], [5.077, 6.663, 18.925], [0.121, 2.093, 20.176], [5.175, 5.596, 22.433], [8.947, 7.262, 19.778], [5.461, 2.18, 20.718], [6.257, 8.165, 19.642], [3.488, 9.187, 22.391], [5.906, 9.975, 18.767], [10.202, 5.669, 20.598], [7.514, 7.374, 21.217], [3.85, -0.177, 19.624], [5.719, 8.278, 14.279], [3.694, 5.014, 18.757], [6.559, 4.597, 23.407], [8.465, 1.547, 15.902], [0.279, 7.296, 21.687], [5.407, 9.638, 22.373], [2.018, 6.544, 18.252], [3.303, 7.263, 19.989], [7.321, 2.462, 21.474], [6.024, 5.874, 20.646], [0.286, 2.496, 14.425], [8.945, 4.301, 16.703], [1.899, 2.259, 21.308], [1.779, 5.022, 16.773], [2.651, 0.33, 21.136], [5.973, 7.666, 22.543], [3.675, 2.468, 16.613], [0.638, 9.14, 17.06], [6.434, 8.85, 17.062], [6.293, 0.051, 20.756], [4.533, 3.882, 21.41], [1.312, 1.87, 16.731], [3.421, 6.327, 22.935], [2.787, 3.843, 20.355], [7.75, 10.027, 14.515], [2.39, 1.29, 14.907], [8.456, 9.053, 21.834], [9.8, 0.587, 21.278], [0.663, 4.929, 14.108], [8.812, 2.183, 23.512], [1.987, 7.839, 13.912], [1.748, 5.422, 20.901], [4.368, 1.073, 21.96], [0.424, 3.598, 17.219], [3.736, 7.372, 17.437], [8.089, 0.711, 22.394], [6.317, 5.634, 17.78], [10.182, 8.968, 20.591], [8.214, 3.838, 22.608], [-0.029, 5.58, 18.573], [1.305, 0.585, 19.322], [10.115, 10.126, 15.648], [2.371, 7.454, 21.691], [1.366, 9.386, 21.439], [9.482, 0.791, 14.019], [4.877, 3.642, 17.595], [4.741, 0.23, 17.376], [6.359, 3.32, 16.285], [4.151, 0.278, 14.66], [5.953, 0.005, 13.35], [9.939, 2.2, 12.235], [8.448, 6.504, 17.539], [6.287, 2.803, 18.862], [7.651, 4.39, 14.931], [3.702, 5.267, 14.906], [4.413, 9.023, 15.995]]}, "notes_on_the_results": {"known_limit": "Where our DFT code holds a lanthanide's 4f shell in the core, it uses pslibrary's PAW files with an added f projector. That projector was set by agreement with VASP, so a repeat in VASP isn't wholly independent. "}, "run_times": ["melt and quench of 2 cells with the learned potential PET-MAD, 64 runs (154 atoms): 2,453 to 8,651 s each on 4 vCPUs (AMD EPYC, Intel Xeon).", "r²SCAN relaxation in our DFT code, 128 runs (154 atoms): 119 to 1,497 s each on 16 vCPUs (AMD EPYC, Intel Xeon).", "HSE06 single point in our DFT code, 4 runs (154 atoms): 420 to 805 s each on 16 vCPUs (AMD EPYC, Intel Xeon)."]}